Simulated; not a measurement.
{"formula": "La2CuGa4Al3", "space_group": "P-4m2", "property": "Bader charges", "method": {"name": "r²SCAN, with Bader's analysis of the density", "program": "our DFT code", "known_error": "In our tests on over 100 crystals, our DFT code's and VASP's mean charges of an element differed by 0.01 e in the median, and by about 0.3 e at most, in perchlorates, where our DFT code's match a calculation with all the electrons."}, "notes": ["Sites are numbered by element in the order of the structure's list, and are given only where an element's atoms differ by 0.05 e or more.", "A Bader charge is not an oxidation state: in a salt it's usually smaller, and in an alloy it also counts how the atoms share the space.", "Our own script averages the atoms' charges, and gives any maximum of the density on a bond between two like atoms of a non-metal or metalloid to those atoms.", "Electrons between the atoms, as in an electride, count as an atom's unless the density has a maximum there."], "structure": {"cell": {"a": 4.338, "c": 10.575}, "sites": [["La", "2g", 0, 0.5, 0.2473], ["Cu", "1a", 0, 0, 0], ["Ga", "1c", 0.5, 0.5, 0.5], ["Ga", "1d", 0, 0, 0.5], ["Ga", "2g", 0, 0.5, 0.8715], ["Al", "1b", 0.5, 0.5, 0], ["Al", "2g", 0, 0.5, 0.6345]], "relaxed_in": "r²SCAN", "starting_structure": "a calculated one from the Alexandria database"}, "values": {"mean_charges_e": {"La": 1.42, "Cu": -0.4, "Ga": -1.41, "Al": 1.07}, "charges_of_unlike_sites_e": {"Ga1": -1.28, "Ga2": -1.28, "Ga3": -1.54, "Al1": 1.18, "Al2": 1.01}, "mean_basin_volumes_Å3": {"La": 23.1, "Cu": 17.2, "Ga": 24.8, "Al": 12.1}}, "ground_state": {"method": "r²SCAN", "program": "our DFT code", "energy_above_hull_meV_per_atom": 57, "magnetic_order": "none"}, "run_times": {"this_property": ["Our DFT code, r²SCAN single point with Bader charges (10 atoms, 432 k-points): 45 s on 4 vCPUs (AMD EPYC)."]}}